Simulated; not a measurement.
{"property": "capture of carriers at a defect's level", "host": "monoclinic HfO₂", "formula": "HfO2", "space_group": "P2_1/c", "defect": "F on a site of O next to Y on a site of Hf", "symbol": "F_O–Y_Hf", "level": "(+1/0)", "lies_on": "site 2 of O's 2 kinds (3 Hf at a mean 2.08 Å in the crystal)", "series": ["Capture at the levels of F_O–Y_Hf in monoclinic HfO₂", "Capture at the (+1/0) level of F_O in monoclinic HfO₂, alone and with a neighbouring defect", "Capture at the (+1/0) level of Y_Hf in monoclinic HfO₂, alone and with a neighbouring defect"], "method": "Every value is calculated by DFT, and not measured, in our plane-wave PAW DFT code. Each is under its method's name: the screened hybrid HSE06; DD-r²SCAN, which is r²SCAN with a share of 1/ε∞ = 0.22 of unscreened exact exchange; the middle-range hybrid HISS; or plain r²SCAN, whose gap is too narrow. The cell has 144 sites, on r²SCAN's lattice, with one mean-value k-point and smooth cutoffs centred on 510 eV (HSE06 and HISS) and 570 eV (DD-r²SCAN and r²SCAN). Each charge's start came from a search of many sites, shapes and spins in r²SCAN and HSE06, on an earlier build. HSE06 relaxed those starts. To find two states that a downhill path joins, one charge's structure is then given the other charge and relaxed. Each method relaxed both states at those spins, and followed each along the line through the minima, with closed shells kept unpolarised. Lower electronic states were searched for at both minima's structures, and not at the other points. The points take a looser SCF tolerance than the default, which moved a test's energy by under 0.2 meV. Where the carrier leaves its orbital on the defect, the difference of the two curves is extended as a straight line. Levels have Kumagai and Oba's correction (Phys. Rev. B 89, 195205), and count from that method's own band edges. The ions beyond the cell are added, as a second vibration that a point charge displaces, to the relaxation energies, Huang–Rhys factors, light, barriers and cross-sections. Cross-sections follow Alkauskas, Yan and Van de Walle (Phys. Rev. B 90, 075202), on each method's anharmonic curves. All take HSE06's electron–phonon coupling with the bands within 26 meV of the edge, uncorrected for the cell's charge, and a point charge's Sommerfeld factor at HSE06's harmonic mean mass. That analysis is by our own code. There is no spin–orbit coupling, dispersion term, vibrational entropy or narrowing of the gap by vibrations.", "lab_check": {"result": "This kind missed most of the marks that were set before it was compared with measurements. Only its levels passed. The figures are HSE06's, mostly for Si, Ge and GaN, and no gate oxide or silicon nitride was checked.", "levels": "Passed in HSE06 and DD-r²SCAN, and missed in the other two. 55 of 57 were found, and missed by 0.13 eV on average (10% of the gap), and by up to 0.67. DD-r²SCAN's missed by 0.13, HISS's by 0.18 and r²SCAN's by 0.28. Differences within a host missed by 0.14 eV, which is 90% of their mean size, though those over 0.2 eV had the right sign in 93% of pairs. The only three in oxides (Ga₂O₃ and ZnO) were all about 0.4 eV too shallow (34 to 71% of their depth). HSE06's gaps of GaN and AlN are 8% too narrow, and the other hybrids' 5 to 16% too wide. Oxides' gaps may be further off.", "relaxation_energies": "Missed. 20 were too large by 0.17 eV on average (53% of the measured mean), as an offset and not a factor, and the other hybrids' were larger still. In GaN about 0.07 eV of that comes from how the measured ones are defined. Changes within a host were good to 28%, and those over 0.1 eV had the right sign in 96% of pairs. Ten phonon energies were 37% too low, largely as they leave out the ions beyond the cell.", "light": "Missed. All 16 energies were too low, by 0.45 eV on average (17%; DD-r²SCAN's missed by 12% and HISS's by 11%) and by up to 1.3 in ZnO, though changes over 0.2 eV within a host all had the right sign. Ten widths in GaN were within 11% on average, but their order was unreliable.", "cross_sections": "Missed badly. 30 of 44 got a value. The 16 that release under three times their relaxation energy were off by a median factor of 10, and by up to 10⁵. The other 14 were off by a median factor of about 6,000, and by up to 10¹⁰ or more, nearly all too low, as were all 7 at attractive centres.", "barriers": "Missed. The cross-sections' own had a value for only 11, which missed by 0.02 eV on average, or as much as their size. Of the 16 classical barriers on the curves, 8 were under 0.1 eV, and the rest were 0.12 to 2.3 eV. So a high barrier or a small cross-section here doesn't show that the real capture is slow."}, "known_error": "A random sample, of 69 levels of 25 defects, was repeated in HSE06 in a cell about twice as large, at one k-point. In gaps over 2 eV the levels moved by 0.3% of the gap on average, the relaxation energies by 1.5% of their mean and the barriers by 5% of theirs. In narrower gaps those were 1.3%, 7% and 27%, the last mostly in a few cases. Cross-sections typically moved under twofold, but at worst by over 10⁵ (in Ge). By the later, fuller set of those repeats, about one in nine distances between the minima, and one in seven Huang–Rhys factors, moved by 10% or more. Searching 26 crossings in all coordinates changed their barriers by about 20% of their mean, and lowered 5 by over 0.1 eV. In a small cell, VASP's HSE06 repeated 172 sums of the two relaxation energies to 0.3% of their mean in the wider gaps, and to 0.5% in the narrower. In one more it ended in another electronic state, and was 55% higher. A barrier that rests on an extended curve is rough. Searching 61 defects again, with three times the random moves, found a lower state at 7 of their 183 stable charges (4%).", "definitions": "Q is the mass-weighted distance along the straight line from the higher charge's minimum (x = 0) to the lower's (x = 1). A charge's relaxation energy is its energy at the other's structure above its own minimum. Its phonon energy is from the cell's curvature along Q about that minimum, and its Huang–Rhys factor counts the phonons in its relaxation. A barrier on the curves is the least classical energy at which the two states meet, with the carrier at its band's edge. Tunnelling or a crossing off the line can make a real activation energy far lower, and a repulsive centre's field adds to it. Marcus's is (released − λ)²/4λ, for the mean relaxation energy λ, where the two are within twofold. A capture is inverted if it releases more than the final charge's relaxation energy. Light's energies are vertical ones, between the level and that band's edge. They're given where they lie in the gap and both charges keep the carrier on the defect, and don't show that it glows. A width is at half height, for a Gaussian. It takes one vibration along the line for all those in the cell, and so is narrower than they would give wherever soft and stiff ones both take part. A cross-section is for direct capture by many phonons alone, into one final structure, and is the coefficient over √(3kT/m), with the density-of-states mass. It leaves out capture through excited or hydrogen-like states, other vibrations, Auger capture and light, so a real one can be far larger. The carrier is taken to be in its band, though many oxides trap holes by themselves. A host's atom between the sites, with an empty site beside it, has sometimes just swung aside by about 1 Å, with its bonds whole. A small v is a vacancy.", "notes_with_values_in_HSE06_unless_they_name_another_method": ["In this host HSE06 traps a hole with no defect, about 0.11 eV from its band's edge. So a defect binds one only by as much as its level is deeper than that.", "Some of these results are doubtful; see the notes after them."], "band_gap_eV": {"HSE06": 5.72, "DD-r²SCAN": 6.58, "HISS": 6.58, "r²SCAN": 4.59}, "level_above_valence_band_eV": {"HSE06": 0.25, "DD-r²SCAN": 0.72, "HISS": 0.75}, "distance_between_the_minima_u½Å": {"HSE06": 3.22, "DD-r²SCAN": 3.48, "HISS": 3.63}, "longest_move_of_an_atom_Å": {"HSE06": 0.18, "DD-r²SCAN": 0.17, "HISS": 0.18}, "part_of_each_relaxation_energy_from_ions_beyond_the_cell_eV": 0.28, "states": [{"charge": 1, "net_spin_μB": 1, "structure_in_HSE06": "One F lies on a 3-fold site of O, with 2 Hf at 2.11 to 2.26 Å, 1 Y at 2.22 Å and 3 O at 2.49 to 2.72 Å. One Y lies on a 7-fold site of Hf, with 6 O at 2.15 to 2.40 Å and 1 F at 2.22 Å. Those two atoms are 2.22 Å apart.", "relaxation_is_a_rough_one_from_an_extended_curve_in": "HSE06, DD-r²SCAN and HISS", "relaxation_energy_eV": {"HSE06": 1.01, "DD-r²SCAN": 1.24, "HISS": 1.35}, "phonon_energy_meV": {"HSE06": 26, "DD-r²SCAN": 26, "HISS": 27}, "Huang_Rhys_factor": {"HSE06": 32.0, "DD-r²SCAN": 40.0, "HISS": 43.0}}, {"charge": 0, "net_spin_μB": 0, "structure_in_HSE06": "One F lies on a 3-fold site of O, with 2 Hf at 2.11 to 2.24 Å, 1 Y at 2.24 Å and 3 O at 2.48 to 2.73 Å. One Y lies on a 7-fold site of Hf, with 6 O at 2.15 to 2.33 Å and 1 F at 2.24 Å. Those two atoms are 2.24 Å apart.", "relaxation_energy_eV": {"HSE06": 1.32, "DD-r²SCAN": 1.41, "HISS": 1.5}, "phonon_energy_meV": {"HSE06": 29, "DD-r²SCAN": 29, "HISS": 29}, "Huang_Rhys_factor": {"HSE06": 39.0, "DD-r²SCAN": 43.0, "HISS": 46.0}}], "electron_capture": {"reaction": "F_O–Y_Hf(+1) + e⁻ → F_O–Y_Hf(0)", "centre": "attractive", "energy_released_eV": {"HSE06": 5.47, "DD-r²SCAN": 5.86, "HISS": 5.83}, "barrier_on_the_curves_eV": {"HSE06": "over 2.5", "DD-r²SCAN": "over 2.5", "HISS": "over 2.5"}, "Marcus's_barrier_eV": {"HSE06": "over 2.5", "DD-r²SCAN": "over 2.5", "HISS": "over 2.5"}, "emitted_light_eV": {"HSE06": 4.15, "DD-r²SCAN": 4.45, "HISS": 4.33}, "its_width_at_0_K_eV": {"HSE06": 0.56, "DD-r²SCAN": 0.55, "HISS": 0.56}, "doubts_on_the_cross_section": "In HSE06 the capture releases over three times its relaxation energy, where one vibration gives far too little, and other routes usually take over. An attractive centre often captures much faster through its hydrogen-like states.", "direct_multiphonon_cross_section_at_300_K_cm²": {"HSE06": "under 1e-24", "DD-r²SCAN": "under 1e-24", "HISS": "under 1e-24"}, "in_HSE06": {"coupling_eV_per_u½Å": 0.0085, "coupling_taken_at": "F_O–Y_Hf(+1)", "Sommerfeld_factor_at_300_K": 10.0}}, "hole_capture": {"reaction": "F_O–Y_Hf(0) + h⁺ → F_O–Y_Hf(+1)", "centre": "neutral", "energy_released_eV": {"HSE06": 0.25, "DD-r²SCAN": 0.72, "HISS": 0.75}, "barrier_rests_on_an_extended_curve_in": "HSE06, DD-r²SCAN and HISS", "barrier_on_the_curves_eV": {"DD-r²SCAN": 0.06, "HISS": 0.08}, "Marcus's_barrier_eV": {"HSE06": 0.18, "DD-r²SCAN": 0.07, "HISS": 0.08}, "absorbed_light_that_frees_the_carrier_eV": {"HSE06": 1.57, "DD-r²SCAN": 2.13, "HISS": 2.24}, "doubts_on_the_cross_section": "A value over 1.4e-14 cm² passes what s-wave scattering allows at 300 K, so it only shows that the capture is very fast.", "direct_multiphonon_cross_section_at_300_K_cm²": {"HSE06": 3.2e-16, "DD-r²SCAN": 1.6e-14, "HISS": 8.9e-15}, "its_range_among_the_hybrids_in_decades": 1.7, "in_HSE06": {"coupling_eV_per_u½Å": 0.06, "coupling_taken_at": "F_O–Y_Hf(+1)", "Sommerfeld_factor_at_300_K": 1.0, "coefficient_at_300_K_cm³_per_s": 2.1e-09, "cross_section_cm²": {"150 K": 2.3e-17, "450 K": 1.1e-15}, "its_activation_energy_near_300_K_eV": 0.09}}, "agreement_between_methods": {"the_level_lies": {"in the gap's lower half": "HSE06, DD-r²SCAN and HISS"}, "the_lower_barrier_on_the_curves_is": {"the hole's": "HSE06, DD-r²SCAN and HISS"}, "the_electron's_capture_is": {"inverted": "HSE06, DD-r²SCAN and HISS"}, "the_hole's_capture_is": {"not inverted": "HSE06, DD-r²SCAN and HISS"}, "range_of_λ_among_the_hybrids_as_percent_of_its_mean": 20}, "atoms_in_HSE06": {"orbital_that_takes_the_carrier": "By Löwdin's projections at x = 0.5 and one k-point, which can make like atoms differ, it has 49% on O6 (mostly p), 18% on O11 (mostly p) and 6% on O10 (mostly p), and 9% on the half of the atoms that is furthest from the defect.", "bonds_and_near_distances_that_change_most_Å_from_+1_to_0": ["O6–O11 2.50 → 2.78", "O6–Y1 2.401 → 2.251", "O15–Hf4 2.123 → 2.244", "Hf3–O6 2.153 → 2.034", "Hf4–O6 2.123 → 2.011", "Hf3–O12 2.111 → 2.201", "Hf3–O14 2.164 → 2.246"], "columns": "atom | place at x = 0, in Å from the defect's middle | move to x = 1, in Å | moments at x = 0 and 1, in μB | Bader charges likewise", "nearest_atoms": ["F1 | 0.64 0.85 -0.33 | 0.01 0.00 -0.03 | 0.00 0.00 | -0.81 -0.82", "Y1 | -0.64 -0.85 0.33 | -0.01 0.02 0.05 | 0.01 0.00 | 2.28 2.27", "Hf1 | 2.43 1.93 -0.08 | 0.00 0.00 0.00 | 0.00 0.00 | 2.78 2.77", "O1 | 1.24 -1.82 0.70 | 0.00 0.01 -0.04 | 0.01 0.00 | -1.37 -1.37", "O2 | -1.33 -2.29 -1.14 | 0.00 0.00 0.01 | 0.00 0.00 | -1.41 -1.41", "O3 | -1.74 -2.33 1.59 | -0.02 -0.02 0.00 | 0.00 0.00 | -1.41 -1.41", "Hf2 | -0.20 1.49 -2.34 | 0.00 0.00 0.00 | 0.00 0.00 | 2.78 2.78", "O4 | -2.17 0.43 1.42 | -0.07 0.01 -0.03 | 0.01 0.00 | -1.41 -1.42", "O5 | -1.69 0.36 -1.33 | 0.00 0.00 0.00 | 0.00 0.00 | -1.41 -1.42", "O6 | 0.28 0.07 2.35 | -0.09 -0.09 -0.04 | 0.69 0.00 | -0.91 -1.37", "O7 | 1.56 2.50 -1.95 | 0.00 0.01 0.00 | 0.00 0.00 | -1.36 -1.37", "O8 | 1.14 3.35 0.63 | -0.01 -0.01 0.01 | 0.00 0.00 | -1.36 -1.36", "O9 | 0.99 -0.07 -2.93 | 0.01 0.00 -0.01 | 0.00 0.00 | -1.36 -1.37", "Hf3 | 2.00 -1.22 2.55 | -0.13 0.06 -0.02 | 0.00 0.00 | 2.76 2.76", "Hf4 | -1.15 1.49 3.02 | 0.11 -0.07 -0.04 | 0.00 0.00 | 2.77 2.76", "O10 | 0.66 -2.59 3.25 | 0.02 -0.08 -0.01 | 0.04 0.00 | -1.35 -1.37", "O11 | 0.70 2.40 3.17 | -0.02 0.14 0.10 | 0.17 0.00 | -1.27 -1.36", "O12 | 3.52 -2.30 1.57 | -0.03 0.02 0.00 | 0.00 0.00 | -1.40 -1.41", "O13 | -0.33 0.80 4.89 | 0.03 -0.01 0.00 | 0.00 0.00 | -1.36 -1.36", "O14 | 3.02 -2.23 4.17 | -0.03 0.02 0.00 | 0.00 0.00 | -1.41 -1.41", "O15 | -2.12 2.98 4.17 | 0.00 0.00 0.00 | 0.00 0.00 | -1.40 -1.41"]}, "curves_in_HSE06": {"columns": "x | Q in u½Å | the cell's energy in eV above its own minimum, of F_O–Y_Hf(+1) | of F_O–Y_Hf(0). Brackets mark a point that the curve leaves out, as one charge's electrons are changing their state there or before it, and a dash one that wasn't obtained.", "points": ["-1.65 | -5.33 | 2.610 | 7.240", "-1.23 | -3.96 | 1.408 | 5.114", "-0.82 | -2.64 | 0.611 | 3.414", "-0.43 | -1.39 | 0.162 | 2.112", "0.00 | 0.00 | 0.000 | 1.038", "0.25 | 0.81 | 0.049 | 0.586", "0.50 | 1.61 | 0.176 | 0.262", "0.75 | 2.42 | (0.292) | 0.066", "1.00 | 3.22 | (0.300) | 0.000", "1.36 | 4.40 | (0.435) | 0.143", "1.75 | 5.63 | (0.870) | 0.604", "2.13 | 6.87 | (1.640) | 1.405", "2.53 | 8.16 | (2.806) | 2.606"]}, "host_crystal": {"primitive_cell_Å": ["5.1136 0.0000 -0.0068", "0.0000 5.1816 0.0000", "-0.8647 0.0000 5.2237"], "supercell_matrix": [[-1, 2, -1], [1, 2, 1], [2, -1, -1]], "nearest_image_Å": 12.4, "means_over_directions_in_r²SCAN": {"optical_permittivity": 4.55, "static_permittivity": 17.6, "mean_longitudinal_optical_phonon_meV": 83}, "masses_of_one_band_and_valley_in_HSE06": {"electron": {"density_of_states": 1.6, "harmonic_mean": 1.3}, "hole": {"density_of_states": 3.1, "harmonic_mean": 2.7}}}, "notes_on_the_results": {"notes_with_values_in_HSE06_unless_they_name_another_method": ["In r²SCAN a carrier spread over the cell on relaxing, so there are no values.", "With no defect, this host traps two holes in HSE06 as an O–O bond, and this level is little deeper than that, if at all. "]}, "run_times": ["HSE06 relaxation and search for lower electronic states in our DFT code, 3 runs (144 atoms): 30 to 45 s each on one H100.", "HSE06 in our DFT code: both charges' relaxations, the points of both curves, and the searches for lower electronic states (144 atoms): 293 s on one H100.", "HSE06 relaxation of the perfect supercell, and band edges in the primitive cell, in our DFT code (144 atoms): 19 s on one H200.", "HSE06 electron–phonon couplings with the band edges in our DFT code (144 atoms): 139 s on one H100.", "DD-r²SCAN in our DFT code: both charges' relaxations, the points of both curves, and the searches for lower electronic states (144 atoms): 414 s on one H100.", "DD-r²SCAN relaxation of the perfect supercell, and band edges in the primitive cell, in our DFT code (144 atoms): 26 s on one H200.", "HISS in our DFT code: both charges' relaxations, the points of both curves, and the searches for lower electronic states (144 atoms): 376 s on one H100.", "HISS relaxation of the perfect supercell, and band edges in the primitive cell, in our DFT code (144 atoms): 49 s on one H200.", "r²SCAN in our DFT code: both charges' relaxations, the points of both curves, and the searches for lower electronic states (144 atoms): 1,332 s on 32 vCPUs (AMD EPYC 9755).", "r²SCAN relaxation of the perfect supercell, and band edges in the primitive cell, in our DFT code (144 atoms): 21 s on 32 vCPUs (AMD EPYC)."]}